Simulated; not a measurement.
{"formula": "BaAgB3S6", "space_group": "Cc", "property": "piezoelectric response", "method": {"name": "r²SCAN, from the Berry phases and stresses of strained cells, the Born charges and the vibrations at Γ, at 0 K", "program": "dft", "known_error": "In our tests of r²SCAN on three crystals like wurtzite, d₃₃ was 2 to 20% from the measured one, and a soft crystal's coefficients, or those whose electrons' and atoms' parts largely cancel, can be much further off."}, "notes": ["The coefficients are the independent ones of one domain, in Voigt's notation, with x along a and y in the plane of a and b. e is for a held strain, and d for a free crystal. Both change sign in the inverted crystal.", "The remaining notes are on the crystal's structure and ground state.", "r²SCAN puts Cu's and Ag's filled d levels too high, so such a compound's gap is typically 0.6 to 1.1 eV too narrow, and can close."], "structure": {"cell": {"a": 15.335, "b": 8.971, "c": 8.278, "beta": 118.25}, "sites": [["Ag", "4a", 0, 0.1153, 0], ["Ba", "4a", 0.1608, 0.372, 0.4633], ["B", "4a", 0.2026, 0.0449, 0.8953], ["B", "4a", 0.3294, 0.3174, 0.9184], ["B", "4a", 0.4194, 0.0085, 0.9891], ["S", "4a", 0.0244, 0.3953, 0.0317], ["S", "4a", 0.089, 0.0365, 0.3587], ["S", "4a", 0.2093, 0.2479, 0.8814], ["S", "4a", 0.3029, 0.0832, 0.4341], ["S", "4a", 0.3263, 0.4912, 0.3588], ["S", "4a", 0.4422, 0.2083, 0.9982]], "relaxed_in": "r²SCAN", "starting_structure": "a guess, made by putting other elements into another crystal's structure, and relaxing or resizing it with learned potentials"}, "values": {"largest_longitudinal_e_C_per_m2": 0.12, "largest_longitudinal_d_pC_per_N": 6.6, "largest_shear_d_pC_per_N": 10.1, "size_of_hydrostatic_d_pC_per_N": 1.1, "largest_longitudinal_g_mV_m_per_N": 105, "largest_thickness_coupling_k2_percent": 0.6, "largest_shear_thickness_coupling_k2_percent": 1.6, "largest_clamped_film_e31f_C_per_m2": 0.22, "largest_harvesting_figure_GPa": 0.72, "e_C_per_m2": {"e11": 0.08, "e12": -0.17, "e13": -0.01, "e15": -0.01, "e24": 0.01, "e26": -0.09, "e31": -0.13, "e32": -0.02, "e33": -0.01, "e35": -0.01}, "d_pC_per_N": {"d11": 4.1, "d12": -3.8, "d13": -1.4, "d15": -6.4, "d24": 4.4, "d26": -5.3, "d31": -3.5, "d32": 0.4, "d33": 2.7, "d35": 3.5}, "elastic_constants_GPa": {"C11": 64.5, "C12": 29.4, "C13": 19.7, "C22": 68.6, "C23": 17.3, "C33": 21.2, "C44": 5.7, "C55": 5.8, "C66": 18.4, "C15": 7.4, "C25": 1.7, "C35": -0.4, "C46": 2.5}}, "ground_state": {"method": "r²SCAN", "program": "dft", "energy_above_hull_meV_per_atom": 0, "magnetic_order": "none"}, "notes_on_the_results": {"notes": ["The longitudinal e is largest in size along (x, y, z) = (0.53, 0.84, 0.13), at −0.12 C/m². Of that, −0.08 comes from the electrons with the atoms held, and −0.04 from the atoms' shifts.", "A plate's most nearly longitudinal thickness vibration has a coupling k² of up to 0.6%, with the plate's normal along (x, y, z) = (−0.78, 0.00, 0.62). Along it, the static permittivity with the cell held is 6.5, and the stiffness against stretching is 34 GPa. A shear thickness vibration's k² is up to 1.6%, with the normal along (x, y, z) = (−0.71, 0.44, 0.55). Its motion is along (x, y, z) = (0.58, 0.82, 0.03), with an e of 0.11 C/m² in size and a stiffness at zero field of 12.5 GPa. The static permittivity along that normal is 6.8.", "In a film that its substrate holds in the plane, the transverse coefficient e₃₁,f, which is the charge on its faces for a stretch in the plane, is up to 0.22 C/m² in size, with the film's normal along (x, y, z) = (−0.99, 0.00, 0.15). With that normal, e₃₁,f is +0.22 C/m² for a stretch along (x, y, z) = (0.00, 1.00, 0.00), against +0.06 for one across that. Of the +0.22, +0.16 comes from the electrons with the atoms held, and +0.06 from the atoms' shifts, to which the vibration at 97 cm⁻¹ (42% S, 34% Ba and 17% Ag, by kinetic energy) gives +0.19. The harvesting figure e₃₁,f²/ε is up to 0.72 GPa, with the normal along (x, y, z) = (−0.97, 0.00, 0.26), where the film's relative permittivity is 7.5.", "In size, the largest longitudinal d is 6.6 pC/N, along (x, y, z) = (−0.91, 0.00, 0.42). The largest voltage coefficient g of a plate with electrodes on its faces, which is d over the free crystal's permittivity, both along its normal, is 105 mV m/N, along (x, y, z) = (−0.87, 0.00, 0.48). The largest shear coefficient of any cut is 10.1 pC/N in size, with the field along (x, y, z) = (−0.51, 0.00, 0.86), and the shear in a plane that contains the field. The hydrostatic coefficient, which is the polarisation that an equal pressure on all sides gives, is 1.1 pC/N in size."]}, "run_times": {"this_property": ["r²SCAN DFPT Γ-point phonons, permittivity and Born charges with their ground state (22 atoms, 30 k-points, further k-points of its own for the field's response): 63 s on 16 vCPUs (AMD EPYC).", "r²SCAN single point with Berry-phase polarisation, 6 runs (22 atoms, 3×3×3 k-mesh): 26 to 31 s each on 4 vCPUs, summing to 2.9 min.", "r²SCAN single point with Berry-phase polarisation, 3 runs (22 atoms, 3×3×3 k-mesh): 9 to 16 s each on 16 vCPUs, summing to 36 s.", "Together these used 38 vCPU-minutes."]}}